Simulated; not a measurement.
{"formula": "CaLaAgTe3", "space_group": "P2_1/m", "property": "point defect", "of": {"defect": "interstitial H"}, "method": {"name": "HSE06 supercell at one k-point, with the atoms held where r²SCAN+rVV10 left them after a search in PBEsol, and corrected for its size", "program": "VASP 6.6.1, with our DFT code for the band gap and the permittivities, and pydefect 0.10.1 for the correction", "known_error": "Hydrogen's levels were 0.09 eV from measured ones on average in eight semiconductors."}, "notes": ["Charges from +1 to −1 were calculated, in a supercell of 48 atoms whose images lie 11.7 Å apart. There, at one mean-value k-point, away from Γ, VASP relaxed eleven defect structures with PBEsol, and then, with r²SCAN+rVV10, the best at each charge that the defect held. A relaxation stops, often at its first step in the second functional, once it is predicted to gain under 4 meV more in the first or 8 meV in the second, and that gain is counted. One that runs out of steps may have up to 50 meV left. The size correction (after Kumagai and Oba) uses a static permittivity of 12.6 to 17.5 by axis.", "Only its likeliest places were calculated, so a lower one may have been missed. Only the nearest neighbours are listed, so longer bonds may be left out.", "The remaining notes are on the crystal's structure and ground state.", "r²SCAN+rVV10 puts Cu's and Ag's filled d levels too high, so such a compound's gap is typically 0.6 to 1.1 eV too narrow, and can close.", "With spin–orbit coupling a gap in r²SCAN+rVV10 is usually too narrow, so it needn't be nearer the real one than the gap without."], "caution": "Some of these results are doubtful; see the notes after them.", "structure": {"cell": {"a": 8.944, "b": 4.37, "c": 9.805, "beta": 102.97}, "sites": [["Ag", "2e", 0.0803, 0.25, 0.0794], ["Ca", "2e", 0.6685, 0.25, 0.6651], ["La", "2e", 0.1865, 0.25, 0.7419], ["Te", "2e", 0.0867, 0.25, 0.3697], ["Te", "2e", 0.5815, 0.25, 0.3374], ["Te", "2e", 0.7459, 0.25, 0.9963]], "relaxed_in": "r²SCAN+rVV10", "starting_structure": "a calculated one from the Alexandria database"}, "values": {"host_band_gap_eV": 1.25, "stable_charges": [1, -1], "transition_levels": [{"charges": "+1/-1", "above_valence_band_eV": 0.87, "below_conduction_band_eV": 0.39}]}, "ground_state": {"method": "r²SCAN+rVV10", "program": "our DFT code", "energy_above_hull_meV_per_atom": 21, "magnetic_order": "none"}, "notes_on_the_results": {"notes": ["VASP then ran HSE06 on three of the defect's structures and on the perfect cell, with the atoms held. Those are the states that were stable in r²SCAN or might become so, and the hybrid hasn't tested any other charge. The valence-band top is the perfect cell's highest level, moved by r²SCAN's step from its k-point to the true top, and the gap of 1.3 eV is HSE06's by our DFT code. These values leave out spin–orbit coupling, which narrows the ground state's gap by 0.20 eV.", "As the Fermi level rises through the gap, the defect's charge goes from +1 to −1. (+1/−1) lies 0.87 eV above the valence-band top and 0.39 eV below the conduction-band bottom. It takes more than one electron at once (negative U), and there the charge 0 lies 0.25 eV higher.", "Counting from the valence-band top, the study from r²SCAN+rVV10's energies, in the same gap, has (+1/−1) at 0.78 eV.", "At a charge of +1, it has 1 Te at 1.72 Å. At a charge of −1, it has 1 La at 2.19 Å, 1 Ca at 2.39 Å and 3 Ag at 2.41 to 2.59 Å.", "Much of the conduction-band bottom lies on La, whose 4f levels r²SCAN+rVV10 misplaces, so the defect's levels are less sure than usual."]}, "run_times": {"this_property": ["Our DFT code, r²SCAN single point, 2 runs (12 atoms): 14 s (24 k-points) and 23 s (100 k-points) on 4 vCPUs (AMD EPYC).", "Our DFT code, r²SCAN single point with band energies, 2 runs (12 atoms, 72 k-points): 11 s (bands at 33 k-points) and 19 s (bands at 124 k-points) on 16 vCPUs (AMD EPYC).", "Our DFT code, r²SCAN single point with band energies, 2 runs (12 atoms): 15 s (48 k-points, bands at 4 k-points) and 20 s (72 k-points, bands at 22 k-points) on 4 vCPUs.", "Our DFT code, HSE06 single point with band energies (12 atoms, 48 k-points, bands at 3 k-points): 2.3 min on 32 vCPUs (Intel Xeon).", "Our DFT code, HSE06 single point (12 atoms, 48 k-points): 97 s on 32 vCPUs (Intel Xeon).", "Our DFT code, r²SCAN DFPT Γ-point phonons, permittivity and Born charges with their ground state (12 atoms, 72 k-points, further k-points of its own for the field's response): 1.9 min on 16 vCPUs (AMD EPYC).", "pydefect, finite-size charge corrections, 13 runs: 2 s each on 4 vCPUs, summing to 26 s.", "Its runs, timed or not, include those on the perfect crystal, and the semilocal search for the defect's structures."]}}